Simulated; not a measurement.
{"formula": "CuN3", "space_group": "I4_1/amd", "property": "relaxed structure and ground state", "method": {"name": "revPBE+D3", "program": "dft", "in_general": "The crystal is relaxed with density functional theory in a plane-wave PAW code, using revPBE+D3, with spin. That is revPBE, a GGA functional, with the D3(BJ) correction for dispersion forces. DFT starts from a learned potential's guess (PET-MAD or PET-OMat) where that lies near the starting structure, and from the starting structure too where the guess goes far. A few collinear magnetic orders are tried wherever a moment survives, and the relaxation keeps the starting symmetry unless such an order lowers it. All this is at 0 K, for perfectly ordered crystals, without zero-point energy, spin–orbit coupling or a Hubbard U."}, "structure": {"origin_choice": 2, "cell": {"a": 8.237, "c": 5.815}, "sites": [["Cu", "8c", 0, 0, 0], ["N", "8d", 0, 0, 0.5], ["N", "16h", 0, 0.0615, 0.6843]], "relaxed_in": "revPBE+D3", "starting_structure": "a measured one from the Crystallography Open Database", "before_relaxation": {"space_group": "I4_1/a", "origin_choice": 2, "cell": {"a": 8.653, "c": 5.594}, "sites": [["Cu", "8c", 0, 0, 0], ["N", "8d", 0, 0, 0.5], ["N", "16f", 0.077, 0.077, 0.375]]}}, "values": {"volume_Å3_per_atom": 12.33, "density_g_per_cm3": 3.55, "formation_energy_eV_per_atom": 0.712, "band_gap_eV": 1.12, "least_direct_gap_eV": 1.12, "magnetic_order": "none"}, "measured": ["The calculation began from the structure of COD 2310148 (Wilsdorf, Acta Crystallographica, 1948, doi:10.1107/S0365110X48000314)."], "notes_on_the_results": {"notes": ["Relaxed CuN₃: space group I4_1/amd, 16 atoms in the primitive cell, 12.33 Å³ per atom, 3.55 g/cm³", "The crystal began in space group I4_1/a with 16 atoms in the primitive cell, and ended within 0.03 Å of this higher symmetry.", "Neighbours: Cu has 6 N (2 at 1.90 and 4 at 2.61 Å, the nearest two 180° apart) [2 more N at 2.91 Å]. N1 has 2 N at 1.19 Å (180° apart). N2 has 1 N at 1.19 Å and 3 Cu (1 at 1.90 and 2 at 2.61 Å). The shortest Cu–Cu distance is 3.25 Å.", "The strongest bonds, judged by their lengths, form chains, and the shortest contact between those is Cu–N at 2.61 Å.", "DFT ends in this structure both from the starting structure and from a learned potential's guess.", "Formation energy: 0.712 eV per atom, from fcc Cu (space group Fm-3m) and N₂ molecules.", "Magnetism: no moments survive from a start with parallel spins.", "Band gap (revPBE+D3): 1.12 eV, direct, at Γ."]}, "run_times": {"this_calculation": ["The learned potential PET-MAD, first guess at the structure, which DFT may not use (16 atoms): 13 s on 4 vCPUs (Intel Xeon).", "revPBE+D3 single point, 2 runs (16 atoms, 45 k-points, spin-polarised): 6 to 7 s each on 4 vCPUs (AMD EPYC).", "revPBE+D3 relaxation, 3 runs (16 atoms): from 19 s (32 k-points, 10 steps) to 48 s (45 k-points, 12 steps) on 4 vCPUs, summing to 86 s.", "revPBE+D3 relaxation (16 atoms, 256 k-points, 2 steps): 4 s on 16 vCPUs (AMD EPYC).", "revPBE+D3 single point with band energies, 2 runs (16 atoms, 45 k-points): 3 s (bands at 3 k-points) and 5 s (bands at 36 k-points) on 4 vCPUs (AMD EPYC).", "s-dftd3, D3 dispersion energies at several volumes (16 atoms): 1 s on 4 vCPUs (Intel Xeon).", "Together these used 9.1 vCPU-minutes."]}}